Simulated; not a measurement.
{"formula": "La5ZnTe4", "space_group": "I4/m", "property": "relaxed structure and formation energy", "method": {"name": "r²SCAN+rVV10", "program": "dft", "known_error": "On compounds with a large volume per atom in our tests, it missed measured formation enthalpies by 0.06 eV per atom and volumes by 1.7% on average. Its competing phases and elements may have used any of our builds. Put on one zero, their energies agreed within 0.13 meV per atom in nine of ten, but about one magnetic run in fifty ended in another state."}, "notes": ["A learned potential took the relaxation's first steps, and DFT finished it. No distortion of lower symmetry was looked for, except any that an order of spins or orbitals brings, so the crystal may be unstable against one.", "The values with spin–orbit coupling rest on a further run, with no atom moved. All the others leave it out.", "The hull is built from a list of measured and predicted phases of these elements, in the same method. Most of those were relaxed by a learned potential and then loosely by DFT, which in a few left the potential's cell as it was.", "The states at the Fermi level are averaged over about 0.1 eV.", "A label such as La1 counts that element's sites, in the structure's order.", "The formation energy is relative to double hcp La, hcp Zn and trigonal Te.", "Our list of phases has no other structure of this formula, so none was compared."], "structure": {"cell": {"a": 10.152, "c": 6.431}, "sites": [["La", "2a", 0, 0, 0], ["La", "8h", 0.2103, 0.4018, 0], ["Zn", "2b", 0, 0, 0.5], ["Te", "8h", 0.0951, 0.6968, 0]], "relaxed_in": "r²SCAN+rVV10", "before_relaxation": {"source": "a calculated one from the Alexandria database", "space_group": "I4/m", "cell": {"a": 10.187, "c": 6.449}, "sites": [["La", "2a", 0, 0, 0], ["La", "8h", 0.2076, 0.401, 0], ["Zn", "2b", 0, 0, 0.5], ["Te", "8h", 0.0959, 0.6976, 0]]}}, "values": {"formation_energy_eV_per_atom": -1.526, "energy_above_hull_meV_per_atom": 11, "cohesive_energy_eV_per_atom": 4.81, "band_gap_eV": 0.0, "states_at_fermi_level_per_eV_per_atom": 0.49, "unenhanced_sommerfeld_coefficient_mJ_per_K2_per_mol_of_atoms": 1.16, "density_g_per_cm3": 6.36, "volume_Å3_per_atom": 33.14, "magnetic_order": "none", "formation_energy_with_spin_orbit_eV_per_atom": -1.522, "band_gap_with_spin_orbit_eV": 0.0, "states_at_fermi_level_with_spin_orbit_per_eV_per_atom": 0.49, "dimensions_of_bonding": 3, "is_polar": false, "nearest_neighbours_Å": {"La–Zn": 3.11, "La–Te": 3.22}, "neighbours": {"La1": "2 Zn at 3.22 Å and 4 Te at 3.23 Å", "La2": "1 Zn at 3.11 Å and 5 Te (3 at 3.22, 1 at 3.25 and 1 at 3.26 Å)", "Zn": "6 La (4 at 3.11 and 2 at 3.22 Å) [octahedron]", "Te": "6 La at 3.22 to 3.26 Å"}, "lowest_mixture_of_other_formulas": [{"formula": "LaTe", "space_group": "Fm-3m", "share_of_atoms": 0.8, "formation_energy_eV_per_atom": -1.842, "structure_is_from": "the Materials Project"}, {"formula": "LaZn", "space_group": "Pm-3m", "share_of_atoms": 0.2, "formation_energy_eV_per_atom": -0.319, "structure_is_from": "the Materials Project"}], "energy_above_that_mixture_meV_per_atom": 11}, "notes_on_the_results": {"notes": ["Through its 4 Te, La1 shares edges with 4 La, and corners with 12 La (La–Te–La 88 to 176°). Through its 5 Te, La2 shares edges with 8 La, and corners with 9 La (La–Te–La 86 to 179°). That count leaves out Zn.", "The relaxed crystal is itself among the listed phases, one from Alexandria.", "No lower state came from starting with parallel spins. The first, coarse run had moments, which died in the relaxation."]}, "run_times": {"relaxation_and_ground_state": ["The learned potential PET-MAD, first guess at the structure, which DFT may not use (10 atoms): 10 s on 4 vCPUs (AMD EPYC).", "r²SCAN+rVV10 single point, 2 runs (10 atoms): 13 s (96 k-points, light settings) and 24 s (32 k-points, spin-polarised) on 4 vCPUs (AMD EPYC).", "r²SCAN+rVV10 single point, 3 runs (10 atoms): from 10 s to 16 s (both of those: 96 k-points, spin-polarised, light settings) on 16 vCPUs (AMD EPYC), summing to 38 s.", "r²SCAN+rVV10 relaxation, 2 runs (10 atoms, 108 k-points, spin-polarised): 49 s (6 steps) and 49 s (5 steps) on 16 vCPUs (AMD EPYC).", "r²SCAN+rVV10 single point with band energies (10 atoms, 160 k-points, bands at 107 k-points): 17 s on 16 vCPUs (AMD EPYC).", "r²SCAN+rVV10 single point with density of states (10 atoms, 81 k-points, 648-point k-mesh for the density of states): 10 s on 16 vCPUs (AMD EPYC).", "r²SCAN+rVV10+SOC single point with density of states (10 atoms, 81 k-points, 648-point k-mesh for the density of states): 38 s on 16 vCPUs (AMD EPYC).", "Together these used 57 vCPU-minutes."]}}